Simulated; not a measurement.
{"formula": "PdAlCr4S8", "space_group": "I-4m2", "property": "infrared spectrum", "method": {"name": "r²SCAN, from the harmonic vibrations at Γ and the Born charges, with those charges from Berry phases, and with the electronic permittivity in PBEsol+U (U = 2.8 eV on Cr and 3.5 eV on Pd)", "program": "dft", "known_error": "In our tests of r²SCAN on 200 measured infrared and Raman lines of 41 crystals, half of the frequencies were within 1.6% and nine in ten within 7%, soft ones worst, but no intensity was compared with a measurement; none of those tests was on a magnet."}, "notes": ["By symmetry, the optical modes are 6A1 + 3B1, seen in Raman spectra alone; 7B2 + 10E, seen in both Raman and infrared spectra; and 3A2, seen in neither.", "Only a few kinds of bond are examined in naming a mode's motion, so it may also stretch others.", "The lines are at their harmonic, transverse frequencies. Stability away from Γ wasn't calculated. Intensities are areas, averaged over directions and for a mole of the formula as it's written. A relative one has the largest as 100, and is null where symmetry forbids the line. Brackets give the direction of the field that is absorbed. Only the main shares of the kinetic energy are given.", "The remaining notes are on the crystal's structure and ground state.", "r²SCAN can choose the wrong magnetic order, or give one to a crystal that really has none."], "caution": "Some of these results are doubtful; see the notes after them.", "values": {"infrared_active_lines": 17, "strongest_line_cm-1": 405, "its_intensity_km_per_mol": 1424, "total_intensity_km_per_mol": 3906, "highest_polar_longitudinal_frequency_cm-1": 421, "lines": [{"frequency_cm-1": 82, "symmetry": "B2 (∥ c)", "relative_intensity": 0, "raman_active": true, "kinetic_energy": "Pd 76%"}, {"frequency_cm-1": 115, "symmetry": "E (⊥ c)", "relative_intensity": 0, "raman_active": true, "kinetic_energy": "Pd 54%, Cr 24%, S 22%"}, {"frequency_cm-1": 136, "symmetry": "A2", "relative_intensity": null, "raman_active": false, "kinetic_energy": "Cr 59%, S 41%"}, {"frequency_cm-1": 137, "symmetry": "E (⊥ c)", "relative_intensity": 1, "raman_active": true, "kinetic_energy": "Cr 61%, S 38%"}, {"frequency_cm-1": 159, "symmetry": "E (⊥ c)", "relative_intensity": 0, "raman_active": true, "kinetic_energy": "S 37%, Cr 26%, Al 24%"}, {"frequency_cm-1": 179, "symmetry": "B2 (∥ c)", "relative_intensity": 1, "raman_active": true, "kinetic_energy": "S 40%, Al 32%, Cr 27%"}, {"frequency_cm-1": 185, "symmetry": "B1", "relative_intensity": null, "raman_active": true, "kinetic_energy": "Cr 78%, S 22%"}, {"frequency_cm-1": 208, "symmetry": "A1", "relative_intensity": null, "raman_active": true, "kinetic_energy": "Cr 81%, S 19%"}, {"frequency_cm-1": 229, "symmetry": "A2", "relative_intensity": null, "raman_active": false, "kinetic_energy": "S 96%", "motion": "stretches Cr–S"}, {"frequency_cm-1": 233, "symmetry": "E (⊥ c)", "relative_intensity": 0, "raman_active": true, "kinetic_energy": "S 95%"}, {"frequency_cm-1": 242, "symmetry": "E (⊥ c)", "relative_intensity": 17, "raman_active": true, "kinetic_energy": "S 46%, Cr 37%"}, {"frequency_cm-1": 248, "symmetry": "A1", "relative_intensity": null, "raman_active": true, "kinetic_energy": "S 82%, Cr 18%"}, {"frequency_cm-1": 249, "symmetry": "B1", "relative_intensity": null, "raman_active": true, "kinetic_energy": "S 99%"}, {"frequency_cm-1": 249, "symmetry": "B2 (∥ c)", "relative_intensity": 0, "raman_active": true, "kinetic_energy": "S 56%, Cr 36%"}, {"frequency_cm-1": 273, "symmetry": "A1", "relative_intensity": null, "raman_active": true, "kinetic_energy": "Cr 70%, S 30%"}, {"frequency_cm-1": 299, "symmetry": "E (⊥ c)", "relative_intensity": 19, "raman_active": true, "kinetic_energy": "S 83%", "motion": "stretches Cr–S"}, {"frequency_cm-1": 303, "symmetry": "B2 (∥ c)", "relative_intensity": 15, "raman_active": true, "kinetic_energy": "S 74%, Cr 22%", "motion": "stretches Cr–S"}, {"frequency_cm-1": 313, "symmetry": "A1", "relative_intensity": null, "raman_active": true, "kinetic_energy": "S 81%, Cr 19%", "motion": "stretches Cr–S"}, {"frequency_cm-1": 315, "symmetry": "E (⊥ c)", "relative_intensity": 4, "raman_active": true, "kinetic_energy": "S 58%, Cr 39%", "motion": "stretches Cr–S"}, {"frequency_cm-1": 317, "symmetry": "A2", "relative_intensity": null, "raman_active": false, "kinetic_energy": "S 63%, Cr 37%", "motion": "stretches Cr–S"}, {"frequency_cm-1": 321, "symmetry": "B1", "relative_intensity": null, "raman_active": true, "kinetic_energy": "S 79%, Cr 21%", "motion": "stretches Cr–S"}, {"frequency_cm-1": 333, "symmetry": "B2 (∥ c)", "relative_intensity": 25, "raman_active": true, "kinetic_energy": "S 49%, Cr 42%", "motion": "stretches Cr–S"}, {"frequency_cm-1": 335, "symmetry": "E (⊥ c)", "relative_intensity": 24, "raman_active": true, "kinetic_energy": "S 65%, Cr 34%", "motion": "stretches Cr–S"}, {"frequency_cm-1": 375, "symmetry": "A1", "relative_intensity": null, "raman_active": true, "kinetic_energy": "S 96%"}, {"frequency_cm-1": 388, "symmetry": "E (⊥ c)", "relative_intensity": 4, "raman_active": true, "kinetic_energy": "S 70%, Cr 27%", "motion": "stretches Cr–S"}, {"frequency_cm-1": 391, "symmetry": "B2 (∥ c)", "relative_intensity": 59, "raman_active": true, "kinetic_energy": "S 52%, Al 43%", "motion": "stretches Al–S"}, {"frequency_cm-1": 402, "symmetry": "B2 (∥ c)", "relative_intensity": 4, "raman_active": true, "kinetic_energy": "S 72%, Cr 24%", "motion": "stretches Cr–S"}, {"frequency_cm-1": 405, "symmetry": "E (⊥ c)", "relative_intensity": 100, "raman_active": true, "kinetic_energy": "Al 55%, S 44%", "motion": "stretches Al–S"}, {"frequency_cm-1": 417, "symmetry": "A1", "relative_intensity": null, "raman_active": true, "kinetic_energy": "S 92%", "motion": "stretches Cr–S"}]}, "structure": {"cell": {"a": 7.176, "c": 9.675}, "sites": [["Pd", "2a", 0, 0, 0], ["Al", "2c", 0, 0.5, 0.25], ["Cr", "8i", 0.2609, 0, 0.3715], ["S", "8i", 0.2303, 0, 0.6222], ["S", "8i", 0.2793, 0, 0.1245]], "relaxed_in": "r²SCAN", "starting_structure": "a guess, made by putting other elements into another crystal's structure, and relaxing or resizing it with learned potentials"}, "ground_state": {"method": "r²SCAN", "program": "dft", "energy_above_hull_meV_per_atom": 15, "magnetic_order": "antiferromagnetic"}, "notes_on_the_results": {"notes": ["HSE06 gave no electronic permittivity. The response to a field didn't converge with the k-points of our usual mesh, and no finer one was run. So PBEsol stood in for HSE06, with a U of 2.8 eV on Cr and 3.5 eV on Pd. In our tests PBEsol+U's value was 8 to 34% above HSE06's in seven magnets, and 81% in one with a narrow gap, so it doesn't compare well with another crystal's in HSE06.", "The Born charges, as means over directions and each element's atoms, are −0.09 for Pd, 3.20 for Al, 1.93 for Cr and −1.35 for S. A line's dipole needn't follow from the mean Born charges, since their principal values run from −0.42 to 0.59 for Pd, from 1.17 to 3.04 for Cr and from −2.42 to −0.14 for S.", "The remaining notes are on the crystal's structure and ground state.", "The crystal's relaxation began in space group F-43m with 14 atoms in the primitive cell, and didn't keep that symmetry.", "Against the structure on which the magnetic orders were first compared, the lowest one's relaxation strains the crystal by up to 3.4% and shifts atoms by up to 0.13 Å.", "Without a U, the gap in r²SCAN of a compound with moments on an open d shell can be several times too narrow."]}, "run_times": {"this_property": ["r²SCAN finite-difference Γ-point phonons with their ground state (28 atoms, 72 k-points, spin-polarised): 8.9 min on 16 vCPUs (AMD EPYC).", "r²SCAN single point with Berry-phase polarisation, 17 runs (28 atoms, 144 k-points, spin-polarised): 23 to 97 s each on 16 vCPUs (AMD EPYC), summing to 21 min.", "HSE06 single point (28 atoms, 3×3×3 k-mesh, spin-polarised): 85 s on 16 vCPUs (AMD EPYC).", "HSE06 DFPT permittivity and Born charges with their ground state (28 atoms, 3×3×3 k-mesh, spin-polarised): 86 min on 32 vCPUs (AMD EPYC).", "PBEsol+U single point, 7 runs (28 atoms, spin-polarised): from 22 s to 48 s (both of those: 36 k-points) on 4 vCPUs (AMD EPYC), summing to 3.9 min.", "PBEsol+U search for the lowest filling of the orbitals (28 atoms, 4 k-points, spin-polarised, light settings): 12 s on 4 vCPUs (AMD EPYC).", "PBEsol+U single point with band energies, 2 runs (28 atoms, 72 k-points, spin-polarised): 14 s (bands at 3 k-points) and 33 s (bands at 39 k-points) on 16 vCPUs (AMD EPYC).", "PBEsol+U DFPT permittivity and Born charges with their ground state (28 atoms, 72 k-points, further k-points of its own for the field's response, spin-polarised): 2.8 min on 16 vCPUs (AMD EPYC).", "Together these used 55 vCPU-hours."]}}